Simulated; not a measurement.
{"step": "Ru(C2H5)* → Ru* + C2H5*", "face": "Ru(10-15)", "about": "Part of a network of reactions for the thermal atomic layer deposition of Ru on itself. The slab was cut from the crystal at rev-vdW-DF2's lattice (a = 2.711, c = 4.276 Å), and is 7.2 Å thick, with its lowest 50% of atoms held. It has narrow (0001) terraces, between steps of both close-packed sorts. In rev-vdW-DF2's tests of this slab with Cl, CO and an adatom, a finer k-mesh than the energies' moved an energy of adsorption by up to 0.01 eV (0.6%), a wider cell (where the site was the same) by 0.01 eV (0.6%), and more held layers by 0.13 eV (7.0%), where the percentages are of those energies' mean size.", "method": "Plane-wave PAW DFT in our DFT code. rev-vdW-DF2 made the structures and vibrations, from starts that learned potentials proposed, and r²SCAN+rVV10, optB88-vdW and RPBE are single points on those structures. optB88-vdW is close kin to rev-vdW-DF2, so their agreement shows little, and RPBE has no dispersion, so it binds large fragments too weakly. A star marks what is adsorbed. Each fragment is alone in its cell on a clean face, where a film that grows is crowded and rough. Energies are electronic, with no zero-point energy unless they say so. The slab is Ru80, with its lowest 40 atoms held, in a cell of 1.35 nm² by 25 Å, with a dipole correction. Its k-mesh is 2×2 shifted for structures and 3×3 for energies, which are extrapolated from a Gaussian smearing of 0.2 eV. Each energy had a search for lower electronic states. rev-vdW-DF2's also tested for a magnet, and the other methods have spin only where it found one. Wavenumbers are with the slab held still, so by the reduced mass the stretch of a bond to one of its atoms is too low, by up to about half where that atom is much the lighter. Reactants and products are each at their lowest found, and apart, from runs that aren't among those timed here. Atoms count as bonded within 1.22 times the sum of their covalent radii plus 0.1 Å, and hollows of different stacking aren't told apart.", "search": "The learned potential PET-MAD began 18 scans and 40 guesses with the bonds half made, and refined the lowest, which it also tried at 24 other places. Another learned potential climbed from 32 copies of the lowest tops. DFT tried 4 of the lowest paths, and a lower one may exist. Moves between sites and conformers are taken to be faster than the step. One calculator jumped between all these structures, which is the likely cause of any warning on its trajectory's energy.", "known_errors": ["Against 15 barriers of small molecules on Ru, Rh, Ir and NiAl, derived from measurements (three are those of functionals that match molecular beams, one of them RPBE), the mean absolute error was 0.41 eV (46% of the mean size) in rev-vdW-DF2, 0.50 (55%) in r²SCAN+rVV10, 0.35 (39%) in optB88-vdW and 0.16 (18%) in RPBE. On average rev-vdW-DF2 put the 7 from the gas 0.56 eV (77%) too low, the 5 splittings on the surface 0.29 eV (31%) too low and the 3 recombinations 0.28 eV (22%) too high. In rev-vdW-DF2, 29 differences between them of over 0.2 eV (0.87 on average) were 58% off, and 86% had the right sign. So rev-vdW-DF2 missed our pass mark (0.2 eV and 25%, with differences under 50% off and 85% right in sign). RPBE met it. Trends between faces are barely tested. No measured case had a halogen, a precursor or a large ligand, or was on Mo or a silicide.", "In all 26 whole reactions that were checked against tabulated enthalpies (of metal halides, carbonyls and RuO₄), all four methods put the way from the gaseous precursor to the film too far uphill, by a mean 1.6 to 1.9 eV a molecule (47% to 57% of the mean size). Their spread doesn't show this error, and how it's shared among the steps is unknown.", "A random 162 steps were searched again on PET-MAD alone, about three times as hard and from another seed. In rev-vdW-DF2 its top was over 0.1 eV lower (about 14% of a typical barrier) in 24, and that much higher in 11. Only 10 of the lower ones were converged saddles that lead to the products, and those were at most 0.5 eV lower.", "As a test of the program alone, VASP made r²SCAN+rVV10 single points on the same structures for 1099 steps of smaller fragments without spin. Its barriers differed from our DFT code's by a mean 0.004 eV (0.6% of their mean size), and by at most 0.03."], "outcome": "The top is a saddle that was converged on DFT's forces, with a negative curvature along its mode. DFT relaxations from its two sides gave the structures before and after it. Those could stop at 0.05 eV/Å, so either may be a shelf and no true minimum.", "top_above_the_reactants_eV": {"rev-vdW-DF2": 0.49, "r²SCAN+rVV10": 0.58, "optB88-vdW": 0.39, "RPBE": 0.41, "range": "0.19 eV, 41% of their mean size (0.19 eV without RPBE)"}, "reaction_energy_eV": {"rev-vdW-DF2": 0.09, "r²SCAN+rVV10": 0.13, "optB88-vdW": 0.04, "RPBE": 0.05, "range": "0.09 eV, of values near zero (0.09 eV without RPBE)", "signs": "agree"}, "rates": {"about": "By transition-state theory, at kT/h over the highest in free energy of the top and the two sides, with no tunnelling, diffusion or count of equivalent paths. Where two fragments meet, a constant is per site, and is to be multiplied by both coverages. The adsorbate's atoms vibrate harmonically on a rigid slab, with imaginary modes and those under 50 cm⁻¹ raised to that, which understates the entropy of what is loosely bound.", "°C": [200, 300, 400], "forward": {"rev-vdW-DF2_zero_point_change_to_the_top_eV": 0.0, "rev-vdW-DF2_prefactor_over_the_top_at_300_°C_per_s": "1.3e+13", "log10_rate_constant_per_s": {"rev-vdW-DF2": [7.9, 8.9, 9.5], "r²SCAN+rVV10": [7.0, 8.1, 8.8], "optB88-vdW": [8.9, 9.7, 10.2], "RPBE": [8.7, 9.5, 10.1], "range": [1.9, 1.6, 1.4], "range_without_RPBE": [1.9, 1.6, 1.4]}}, "backward": {"rev-vdW-DF2_zero_point_change_to_the_top_eV": 0.0, "rev-vdW-DF2_prefactor_over_the_top_at_300_°C_per_s": "1.0e+13", "log10_rate_constant_per_s": {"rev-vdW-DF2": [8.7, 9.5, 10.0], "r²SCAN+rVV10": [8.2, 9.0, 9.7], "optB88-vdW": [9.3, 10.0, 10.4], "RPBE": [9.1, 9.8, 10.3], "range": [1.1, 1.0, 0.7], "range_without_RPBE": [1.1, 1.0, 0.7]}}}, "in_rev-vdW-DF2": {"apart": {"Ru(C2H5)*": "Ru to 5 Ru; C to 2 Ru", "Ru*": "Ru to 5 Ru", "C2H5*": "C to 2 Ru; C to 1 Ru; H to 1 Ru"}, "along_the_path": {"before": {"eV_against_the_top_on_the_structures_mesh": -0.25, "parting_Ru1–C2_Å": 2.47, "bonded": "Ru to 5 Ru; C to 1 Ru"}, "top": {"eV_against_the_top_on_the_structures_mesh": 0.0, "parting_Ru1–C2_Å": 3.53, "bonded": "Ru to 5 Ru; C to 1 Ru (×2); H to 1 Ru"}, "after": {"eV_against_the_top_on_the_structures_mesh": -0.29, "parting_Ru1–C2_Å": 4.01, "bonded": "Ru to 5 Ru; C to 2 Ru; C to 1 Ru; H to 1 Ru"}}, "at_the_top": {"bonds_to_the_slab_Å": {"Ru1–Ru(s)": [2.47, 2.49, 2.55, 2.62, 2.62], "C2–Ru(s)": [2.19], "C5–Ru(s)": [2.44], "H7–Ru(s)": [1.94]}, "own_bonds_Å": {"C2–H3": 1.11, "C2–H4": 1.1, "C2–C5": 1.53, "C5–H6": 1.1, "C5–H7": 1.16, "C5–H8": 1.1}, "bader_charge_e": -0.28, "bader_charges_e": {"Ru1": -0.05, "C2": -0.23, "H3": 0.0, "H4": 0.02, "C5": -0.06, "H6": 0.04, "H7": -0.04, "H8": 0.04}, "work_function_eV": {"clean": 4.87, "with_it": 4.45}, "d_band_centre_of_the_bonded_atoms_when_clean_eV": -1.43, "largest_move_of_a_slab_atom_Å": 0.14, "wavenumbers_cm-1": "138i 57 68 115 127 191 229 306 372 537 824 888 967 1080 1151 1312 1362 1376 1539 2284 2849 2922 2992 3015", "structure_Å": "Ru1 0.00 0.00 0.54; C2 2.41 -2.19 1.89; H3 1.64 -1.55 2.36; H4 3.40 -1.89 2.27; C5 2.09 -3.64 2.26; H6 2.44 -3.88 3.28; H7 2.66 -4.49 1.71; H8 1.02 -3.87 2.20; Ru(s) -0.23 1.37 -1.50; Ru(s) 0.09 -1.45 -1.48; Ru(s) -2.30 -0.29 -0.68; Ru(s) 1.94 1.51 -0.12; Ru(s) 2.24 -1.22 -0.06; Ru(s) 2.63 -3.80 -0.10"}}, "run_times": ["a search for a fragment's poses with the learned potential PET-MAD (88 atoms): 661 s on 16 vCPUs (Intel Xeon).", "a search for a step's saddles with the learned potential PET-MAD (88 atoms): 1,842 s on 16 vCPUs (AMD EPYC).", "rev-vdW-DF2 search for a saddle and its ends in our DFT code, with the learned potential PET-MAD choosing the steps, 2 runs (88 atoms): 802 to 1,388 s each on 16 vCPUs (AMD EPYC).", "rev-vdW-DF2 relaxation of a slab in our DFT code (80 atoms): 45 s on 16 vCPUs (AMD EPYC).", "rev-vdW-DF2 single point on a slab in our DFT code, with a search for lower electronic states, 3 runs (80 to 88 atoms): 31 to 1,280 s each on 16 vCPUs (AMD EPYC, Intel Xeon).", "r²SCAN+rVV10 single point on a slab in our DFT code, with a search for lower electronic states, 2 runs (80 to 88 atoms): 170 to 289 s each on 16 vCPUs (AMD EPYC).", "optB88-vdW single point on a slab in our DFT code, with a search for lower electronic states, 2 runs (80 to 88 atoms): 45 to 190 s each on 16 vCPUs (AMD EPYC, Intel Xeon).", "RPBE single point on a slab in our DFT code, with a search for lower electronic states, 2 runs (80 to 88 atoms): 39 to 138 s each on 16 vCPUs (AMD EPYC, Intel Xeon).", "searches for saddles and their ends with a learned potential, and not DFT (88 atoms): 32 s on one shared H100.", "rev-vdW-DF2 force constants of an adsorbate by finite differences in our DFT code, 2 runs (88 atoms): 613 to 771 s each on 16 vCPUs (AMD EPYC, Intel Xeon)."]}